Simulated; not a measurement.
{"formula": "PtCu5", "space_group": "Cm", "property": "electric field gradients and quadrupole couplings", "method": {"name": "r²SCAN", "program": "dft", "known_error": "These runs use's own PAW data, which differ from the ground state's."}, "notes": ["The gradients are for atoms at rest. Vzz is the tensor's principal value of largest size. A coupling is the size of eQVzz/h, for the isotope's tabulated quadrupole moment Q (Stone, IAEA, INDC(NDS)-0833, 2021). A site's number counts its element's sites in the structure's order.", "Spin–orbit coupling is left out, which can move the gradients at and beside Pt. In our tests it moved some heavy elements' by next to nothing, and Bi's in Bi₂Se₃ by over half.", "We haven't compared a gradient at Pt with measurement, so the known error doesn't cover it."], "caution": "Some of these results are doubtful; see the notes after them.", "structure": {"cell": {"a": 9.464, "b": 2.696, "c": 6.01, "beta": 106.81}, "sites": [["Pt", "2a", 0, 0, 0], ["Cu", "2a", 0.0434, 0, 0.5851], ["Cu", "2a", 0.329, 0, 0.6553], ["Cu", "2a", 0.3723, 0, 0.2606], ["Cu", "2a", 0.6677, 0, 0.3409], ["Cu", "2a", 0.7135, 0, 0.9147]], "relaxed_in": "r²SCAN", "starting_structure": "a calculated one from the Alexandria database"}, "values": {"sites": {"Pt": {"Vzz_1e21_V_per_m2": -15.3, "asymmetry": 0.28, "Vzz_axis": "along b (towards a neighbouring Pt)"}, "Cu1": {"Vzz_1e21_V_per_m2": -1.07, "asymmetry": 0.05, "isotope": "63Cu", "quadrupole_coupling_size_MHz": 5.69, "highest_NQR_line_MHz": 2.85}, "Cu2": {"Vzz_1e21_V_per_m2": -1.47, "asymmetry": 0.73, "isotope": "63Cu", "quadrupole_coupling_size_MHz": 7.8, "highest_NQR_line_MHz": 4.24}, "Cu3": {"Vzz_1e21_V_per_m2": -1.91, "asymmetry": 0.9, "isotope": "63Cu", "quadrupole_coupling_size_MHz": 10.1, "highest_NQR_line_MHz": 5.72}, "Cu4": {"Vzz_1e21_V_per_m2": 1.49, "asymmetry": 0.74, "isotope": "63Cu", "quadrupole_coupling_size_MHz": 7.94, "highest_NQR_line_MHz": 4.32}, "Cu5": {"Vzz_1e21_V_per_m2": -2.76, "asymmetry": 0.42, "isotope": "63Cu", "quadrupole_coupling_size_MHz": 14.7, "highest_NQR_line_MHz": 7.54}}}, "ground_state": {"method": "r²SCAN", "program": "dft", "energy_above_hull_meV_per_atom": 44, "magnetic_order": "none"}, "notes_on_the_results": {"notes": ["By Löwdin's projections in the DFT code, Pt's d orbitals hold 9.23 electrons, and dxy + dx²−y² − (dxz + dyz)/2 − dz² is +0.07, with z along the axis of Vzz. These counts move charge from anions to cations, so they compare only between sites with like neighbours, and to about 0.03 electron. A positive imbalance makes Vzz more positive, but uneven p orbitals, which aren't counted, often outweigh it.", "The gradient at Pt is what is left of large parts that cancel.", "At Cu1, Cu2, Cu3, Cu4 and Cu5, a coarser mesh of k-points may change the gradient by up to a quarter, or by 0.04 × 10²¹ V/m² where it is small.", "Where the asymmetry is near 1, Vzz's sign and axis say little.", "The remaining notes are on the crystal's structure and ground state.", "Another structure of this formula, one from Alexandria in space group Cmmm, lies 35 meV per atom below the crystal."]}, "run_times": {"this_property": ["r²SCAN single point with electric field gradients (6 atoms, 6,144 k-points): 79 s on 16 vCPUs (Intel Xeon).", "r²SCAN single point with electric field gradients on a coarser k-mesh as a check (6 atoms, 2,880 k-points): 2.2 min on 4 vCPUs (Intel Xeon).", "r²SCAN single point (6 atoms, 1,152 k-points): 1.8 min on 4 vCPUs (Intel Xeon).", "Together these used 37 vCPU-minutes."]}}